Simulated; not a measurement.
{"formula": "GeO2", "crystal": "rutile GeO2", "space_group": "P4_2/mnm", "property": "how much a point defect lowers the lattice thermal conductivity", "of": {"defect": "N on O's site", "site": "4f (0.3057, 0.3057, 0)", "charge": 0, "unpaired_electrons": 1, "guest's_distance_from_that_site_in_r²SCAN_Å": 0.02, "masses_amu": {"N": 14.0, "O": 16.0}, "1e20_per_cm3_as_percent_of_the_atoms": 0.094}, "series": ["Defects on O's site in rutile GeO2, at a charge of 0, as scatterers of heat", "N on O's site in rutile GeO2, at each charge, as a scatterer of heat", "N on O's site in different crystals, at a charge of 0, as a scatterer of heat"], "method": {"programs": "VASP 6.6.1 for the forces, phono3py 4.13 for three-phonon scattering and the Boltzmann equation, FourPhonon 1.3 for four-phonon scattering, and our own scripts for the sum over the three lowest branches, isotope scattering (by Tamura's formula), relaxations, force constants and T-matrix", "steps": ["The defect's spin and starting structure were taken from a separate search of ours in VASP, among several structures.", "It was relaxed in r²SCAN in supercells of 72 and 192 sites, and from r²SCAN's structure in HSE06 and in PBEsol in 72, each at that method's own lattice constants, with its spin held. Its distances and stretching constants are given for the large supercell in r²SCAN, and for the small one in the other two. ", "In each of those, force constants were calculated for the guest and its first neighbours, and for any far-moved or spin-bearing atoms and their neighbours, by moves of ±0.02 Å, with symmetry used for equivalent atoms. In r²SCAN's small supercell that was done for the nearest 17 atoms, out to about the second neighbours, and every method takes the outer ones' part from there. HSE06 and PBEsol take the change from the small supercell to the large one from r²SCAN. Further out, to about 8 Å, the change in the force constants comes from the defect's strain and the pure crystal's third-order constants.", "Each phonon's rate of scattering is the T-matrix's, which holds to all orders for one defect in an endless crystal (after Mingo and others, 2010). It's averaged over the defect's orientations, multiplied by the concentration, and added to the phonon's other rates. A rate that is given for a frequency is a weighted mean over the phonons within about 12% of it, each scaled to it as the fourth power (or within about 20% and as the square, for the pure crystal's). So near a sharp resonance it can be far from the rate at that very frequency. Mass and bonds interfere, so their separate parts don't add up to the whole. A resonance here is a frequency at which one scattering channel's phase shift rises through an odd multiple of π/2, where that channel scatters as strongly as it can. It may be sharp or very broad, and is counted only if the shift goes on by at least 0.1π before it falls back. The shifts are found with the crystal's spectrum smoothed over about 0.2% of its highest frequency, so a resonance that needs a sharper feature of that spectrum, such as a flat band's edge, isn't counted. In 200 tests on coarser grids of frequencies and wavevectors, 96% gave the same result within 3%. In the others the lowest resonance moved by up to 60%, or was found on only one grid.", "The pure crystal was relaxed in each method, at 0 K and with no thermal expansion. HSE06's was relaxed in r²SCAN with the hybrid's change in the forces and stress added, as found in a supercell of 72 atoms.", "Its harmonic force constants come from moving each atom by ±0.02 Å, in r²SCAN in a supercell of 192 atoms. HSE06's and PBEsol's are those, plus the method's own difference from r²SCAN in 72 atoms. Each supercell has one k-point, away from Γ, and a cutoff of 420 eV. The host's Ge has its d shell in the PAW core. The dipoles' long-range part has VASP's Born charges in PBEsol, and the electronic permittivity in r²SCAN from our DFT code. It's multiplied by 1.07 in HSE06 and 0.89 in PBEsol, as fitted to their distant force constants.", "Its third- and fourth-order constants were fitted to the forces in small, randomly shaken supercells, in r²SCAN and in PBEsol. HSE06 has no fit of its own. It takes r²SCAN's, with the third order multiplied by 0.98, the ratio of the two methods' cubic forces in one shaken supercell.", "The conductivity is the lattice's alone, with three-phonon, four-phonon and natural isotope scattering, and is a mean over directions unless one is named. Relaxation times were summed over a mesh of 5,625 wavevectors, except in the three lowest branches, which our own script summed over 6,000 distinct ones that crowd towards Γ. There the three- and four-phonon rates are interpolated, with the three-phonon ones near Γ calculated on meshes two and four times as fine. For longer waves than were calculated, both are taken to fall as the square of the frequency. What the full solution of the Boltzmann equation adds to the relaxation times' result was taken from a mesh of 1,053 wavevectors, and the tunnelling between branches was added."], "known_error": "This method missed our pass mark against measurements at 300 K. For 11 impurities that give few free carriers, r²SCAN's added thermal resistivity is typically off by a factor of 1.6, either way, where the mark was 1.5. The worst three are off by 2.5 to 3, and the conductivity itself typically by 22%. Of 21 pairs of their samples that differ clearly, 15 are in the right order. A twelfth impurity gave no result. No oxide is in that check. The change in the force constants is cut off beyond the nearest atoms, in every method alike. Against r²SCAN's own forces for a frozen sound wave, on ten dopants, that put the bonds' part of the scattering off by about 10% in the middle of the acoustic band, and by a typical factor of 1.5 (2.7 at worst) at the lowest frequencies tested, either way. Against published calculations of 12 defects, r²SCAN's added resistivity is within 40% for nine. For three shallow dopants it's about two to four times smaller than theirs, which we haven't explained."}, "results": {"r²SCAN": {"mean_conductivity_at_300_K_W_per_m_K": {"pure": 53.2, "1e17 per cm³": 53.2, "1e18 per cm³": 53.2, "1e19 per cm³": 53.1, "1e20 per cm³": 51.8, "1e21 per cm³": 43.7}, "defects_per_cm3_that_lower_it_by": {"a tenth": 4.6e+20, "half": "over 1e21"}, "with_1e20_defects_per_cm3": {"fall_at_300_K_percent": 2.6, "added_thermal_resistivity_at_300_K_m_K_per_kW": 0.5, "conductivity_at_300_K_with_part_of_the_scattering_W_per_m_K": {"the change of mass alone": 53.1, "the change of the bonds alone": 51.9}, "other_conductivities_W_per_m_K": {"across c, at 300 K": {"pure": 44.8, "with_defects": 43.8}, "along c, at 300 K": {"pure": 69.9, "with_defects": 68.0}, "at 200 K": {"pure": 94.8, "with_defects": 90.6}, "at 400 K": {"pure": 36.8, "with_defects": 36.2}, "at 600 K": {"pure": 22.9, "with_defects": 22.6}, "with boundaries that limit free paths to 20 nm, at 300 K": {"pure": 15.3, "with_defects": 15.0}, "with boundaries that limit free paths to 100 nm, at 300 K": {"pure": 28.5, "with_defects": 27.7}, "with boundaries that limit free paths to 1000 nm, at 300 K": {"pure": 43.2, "with_defects": 42.0}}, "below_which_half_of_the_heat_is_carried_by_relaxation_times_at_300_K": {"frequency_THz": {"pure": 4.1}, "free_path_nm": {"pure": 68}}, "mean_scattering_rates_of_phonons_at_300_K_per_ns": {"1.5 THz": {"by_the_defects": 0.03, "by_their_mass_alone": 0.00011, "by_their_bonds_alone": 0.03, "in_the_pure_crystal": 12}, "2 THz": {"by_the_defects": 0.092, "by_their_mass_alone": 0.00034, "by_their_bonds_alone": 0.093, "in_the_pure_crystal": 22}, "3 THz": {"by_the_defects": 0.53, "by_their_mass_alone": 0.0016, "by_their_bonds_alone": 0.53, "in_the_pure_crystal": 47}, "4 THz": {"by_the_defects": 3.0, "by_their_mass_alone": 0.0044, "by_their_bonds_alone": 3.0, "in_the_pure_crystal": 77}, "6 THz": {"by_the_defects": 11, "by_their_mass_alone": 0.034, "by_their_bonds_alone": 11, "in_the_pure_crystal": 200}, "8 THz": {"by_the_defects": 7.0, "by_their_mass_alone": 0.23, "by_their_bonds_alone": 7.0, "in_the_pure_crystal": 260}}}, "lowest_resonance": {"frequency_THz": 11}, "the_guest's_neighbours": [{"to": "2 Ge", "distance_Å": 1.92, "stretching_constant_eV_per_Å2": 11.5}, {"to": "1 Ge", "distance_Å": 1.93, "stretching_constant_eV_per_Å2": 10.5}], "O's_neighbours_in_the_pure_crystal": [{"to": "2 Ge", "distance_Å": 1.89, "stretching_constant_eV_per_Å2": 8.7}, {"to": "1 Ge", "distance_Å": 1.91, "stretching_constant_eV_per_Å2": 6.1}], "principal_stiffnesses_against_moving_that_atom_alone_eV_per_Å2": {"N": [9.6, 22.8, 33.6], "O in the pure crystal": [7.6, 22.4, 30.5]}}, "HSE06": {"mean_conductivity_at_300_K_W_per_m_K": {"pure": 51.7, "1e17 per cm³": 51.7, "1e18 per cm³": 51.6, "1e19 per cm³": 51.5, "1e20 per cm³": 50.4, "1e21 per cm³": 43.1}, "defects_per_cm3_that_lower_it_by": {"a tenth": 5.1e+20, "half": "over 1e21"}, "with_1e20_defects_per_cm3": {"fall_at_300_K_percent": 2.4, "added_thermal_resistivity_at_300_K_m_K_per_kW": 0.47, "conductivity_at_300_K_with_part_of_the_scattering_W_per_m_K": {"the change of mass alone": 51.6, "the change of the bonds alone": 50.5}, "other_conductivities_W_per_m_K": {"across c, at 300 K": {"pure": 43.1, "with_defects": 42.2}, "along c, at 300 K": {"pure": 68.7, "with_defects": 66.9}, "at 200 K": {"pure": 91.6, "with_defects": 87.9}, "at 400 K": {"pure": 35.8, "with_defects": 35.2}, "at 600 K": {"pure": 22.4, "with_defects": 22.2}, "with boundaries that limit free paths to 20 nm, at 300 K": {"pure": 15.3, "with_defects": 15.0}, "with boundaries that limit free paths to 100 nm, at 300 K": {"pure": 27.9, "with_defects": 27.2}, "with boundaries that limit free paths to 1000 nm, at 300 K": {"pure": 42.1, "with_defects": 41.0}}, "below_which_half_of_the_heat_is_carried_by_relaxation_times_at_300_K": {"frequency_THz": {"pure": 4.1}, "free_path_nm": {"pure": 66}}, "mean_scattering_rates_of_phonons_at_300_K_per_ns": {"1.5 THz": {"by_the_defects": 0.026, "by_their_mass_alone": 0.00011, "by_their_bonds_alone": 0.026, "in_the_pure_crystal": 13}, "2 THz": {"by_the_defects": 0.083, "by_their_mass_alone": 0.00034, "by_their_bonds_alone": 0.084, "in_the_pure_crystal": 22}, "3 THz": {"by_the_defects": 0.49, "by_their_mass_alone": 0.0016, "by_their_bonds_alone": 0.49, "in_the_pure_crystal": 49}, "4 THz": {"by_the_defects": 2.8, "by_their_mass_alone": 0.0043, "by_their_bonds_alone": 2.8, "in_the_pure_crystal": 82}, "6 THz": {"by_the_defects": 11, "by_their_mass_alone": 0.027, "by_their_bonds_alone": 11, "in_the_pure_crystal": 220}, "8 THz": {"by_the_defects": 6.4, "by_their_mass_alone": 0.21, "by_their_bonds_alone": 6.3, "in_the_pure_crystal": 270}}}, "lowest_resonance": {"frequency_THz": 11}, "the_guest's_neighbours": [{"to": "2 Ge", "distance_Å": 1.92, "stretching_constant_eV_per_Å2": 11.5}, {"to": "1 Ge", "distance_Å": 1.93, "stretching_constant_eV_per_Å2": 9.9}], "O's_neighbours_in_the_pure_crystal": [{"to": "2 Ge", "distance_Å": 1.88, "stretching_constant_eV_per_Å2": 8.5}, {"to": "1 Ge", "distance_Å": 1.91, "stretching_constant_eV_per_Å2": 5.4}], "principal_stiffnesses_against_moving_that_atom_alone_eV_per_Å2": {"N": [9.8, 23.1, 33.4], "O in the pure crystal": [7.9, 22.5, 30.4]}}, "PBEsol": {"mean_conductivity_at_300_K_W_per_m_K": {"pure": 44.9, "1e17 per cm³": 44.9, "1e18 per cm³": 44.8, "1e19 per cm³": 44.7, "1e20 per cm³": 43.3, "1e21 per cm³": 34.9}, "defects_per_cm3_that_lower_it_by": {"a tenth": 3.4e+20, "half": "over 1e21"}, "with_1e20_defects_per_cm3": {"fall_at_300_K_percent": 3.4, "added_thermal_resistivity_at_300_K_m_K_per_kW": 0.79, "conductivity_at_300_K_with_part_of_the_scattering_W_per_m_K": {"the change of mass alone": 44.8, "the change of the bonds alone": 43.4}, "other_conductivities_W_per_m_K": {"across c, at 300 K": {"pure": 37.7, "with_defects": 36.5}, "along c, at 300 K": {"pure": 59.1, "with_defects": 57.0}, "at 200 K": {"pure": 78.8, "with_defects": 74.1}, "at 400 K": {"pure": 31.2, "with_defects": 30.5}, "at 600 K": {"pure": 19.5, "with_defects": 19.2}, "with boundaries that limit free paths to 20 nm, at 300 K": {"pure": 13.9, "with_defects": 13.5}, "with boundaries that limit free paths to 100 nm, at 300 K": {"pure": 25.1, "with_defects": 24.2}, "with boundaries that limit free paths to 1000 nm, at 300 K": {"pure": 37.1, "with_defects": 35.7}}, "below_which_half_of_the_heat_is_carried_by_relaxation_times_at_300_K": {"frequency_THz": {"pure": 4.0}, "free_path_nm": {"pure": 59}}, "mean_scattering_rates_of_phonons_at_300_K_per_ns": {"1.5 THz": {"by_the_defects": 0.055, "by_their_mass_alone": 0.00014, "by_their_bonds_alone": 0.055, "in_the_pure_crystal": 17}, "2 THz": {"by_the_defects": 0.18, "by_their_mass_alone": 0.00043, "by_their_bonds_alone": 0.18, "in_the_pure_crystal": 29}, "3 THz": {"by_the_defects": 1.1, "by_their_mass_alone": 0.0019, "by_their_bonds_alone": 1.1, "in_the_pure_crystal": 55}, "4 THz": {"by_the_defects": 6.5, "by_their_mass_alone": 0.0053, "by_their_bonds_alone": 6.5, "in_the_pure_crystal": 94}, "6 THz": {"by_the_defects": 12, "by_their_mass_alone": 0.083, "by_their_bonds_alone": 12, "in_the_pure_crystal": 220}, "8 THz": {"by_the_defects": 9.0, "by_their_mass_alone": 0.58, "by_their_bonds_alone": 8.9, "in_the_pure_crystal": 240}}}, "lowest_resonance": {"frequency_THz": 10}, "the_guest's_neighbours": [{"to": "2 Ge", "distance_Å": 1.92, "stretching_constant_eV_per_Å2": 11.0}, {"to": "1 Ge", "distance_Å": 1.93, "stretching_constant_eV_per_Å2": 10.2}, {"to": "1 O", "distance_Å": 2.49, "stretching_constant_eV_per_Å2": 6.2}], "O's_neighbours_in_the_pure_crystal": [{"to": "2 Ge", "distance_Å": 1.9, "stretching_constant_eV_per_Å2": 8.0}, {"to": "1 Ge", "distance_Å": 1.93, "stretching_constant_eV_per_Å2": 5.4}, {"to": "1 O", "distance_Å": 2.44, "stretching_constant_eV_per_Å2": 6.6}], "principal_stiffnesses_against_moving_that_atom_alone_eV_per_Å2": {"N": [7.8, 21.0, 30.9], "O in the pure crystal": [6.3, 20.3, 27.6]}}}, "agreement": "At 300 K, 1e20 of these defects per cm³ lower the mean conductivity by 2.6% in r²SCAN, 2.4% in HSE06 and 3.4% in PBEsol. So the methods roughly agree on the added resistivity, whose largest value is 1.68 times the smallest. Beside that of the O that it replaces, the guest's mean stiffness is 9% higher in r²SCAN, 9% higher in HSE06 and 10% higher in PBEsol. In every method the change of the bonds alone scatters more than that of mass. The lowest resonance is at 11 THz in r²SCAN, 11 THz in HSE06 and 10 THz in PBEsol.", "structure": {"host": {"cell_in_Å": {"r²SCAN": {"a": 4.421, "c": 2.888}, "HSE06": {"a": 4.417, "c": 2.879}, "PBEsol": {"a": 4.449, "c": 2.909}}, "sites_in_r²SCAN": [["Ge", "2a", 0.0, 0.0, 0.0], ["O", "4f", 0.3057, 0.3057, 0.0]], "starting_structure": "a measured one from the Crystallography Open Database"}, "the_guest's_place_in_r²SCAN_as_fractions_of_the_cell": [0.303, 0.303, 0.0], "nearby_atoms_in_r²SCAN_in_Å_from_the_guest_with_x_along_a_and_y_in_the_plane_of_a_and_b": [["N", 0.0, 0.0, 0.0], ["Ge", 0.88, 0.88, 1.46], ["Ge", 0.88, 0.88, -1.46], ["Ge", -1.36, -1.36, 0.0], ["O", 1.75, 1.75, 0.0], ["O", -0.49, -2.21, 1.45], ["O", -2.21, -0.49, 1.45], ["O", -0.49, -2.21, -1.45], ["O", -2.21, -0.49, -1.45], ["O", -0.48, 2.23, 1.44], ["O", 2.23, -0.48, 1.44], ["O", -0.48, 2.23, -1.44], ["O", 2.23, -0.48, -1.44], ["O", 0.02, 0.01, -2.9], ["O", 0.02, 0.01, 2.9], ["O", 1.72, -2.68, 0.0], ["O", -2.68, 1.72, 0.0]]}, "notes": {"on all the methods": ["These values are for this defect alone, spread at random, with no clusters or precipitates. The higher concentrations may be far more than the crystal can dissolve.", "Scattering by the defect's spin, or by its hopping between equivalent distortions, is left out.", "Spin–orbit coupling is left out.", "In r²SCAN, the added resistivity at 1e20 per cm³ changes by 1.3% without the finest mesh of wavevectors, by relaxation times, and by 11% if the second neighbours' own force constants come from the strain alone.", "The pure crystal's own force constants and scattering rates were calculated once beforehand, in 280 core-hours, which the runs below leave out."]}, "run_times": ["r²SCAN relaxation in VASP (72 atoms): 231 s on 16 vCPUs (AMD EPYC).", "r²SCAN force constants in VASP, 2 runs (72 atoms): 1,127 to 1,609 s each on 16 vCPUs (AMD EPYC).", "the change in the force constants, and the supercell's stability, 4 runs: 1 to 2 s each on 4 vCPUs (AMD EPYC).", "r²SCAN relaxation in VASP (192 atoms): 1,522 s on 32 vCPUs (Intel Xeon).", "r²SCAN force constants in VASP, 3 runs (192 atoms): 1,581 to 2,478 s each on 32 vCPUs (AMD EPYC, Intel Xeon).", "the T-matrix, and the Boltzmann equation in phono3py, 3 runs: 214 to 655 s each on 16 vCPUs (AMD EPYC, Intel Xeon).", "the scattering's phase shifts, for any resonances, 3 runs: 65 to 67 s each on 16 vCPUs (Intel Xeon).", "HSE06 relaxation in VASP (72 atoms): 809 s on 16 vCPUs (AMD EPYC).", "HSE06 single point, with the orbitals' phases, in VASP (72 atoms): 490 s on 16 vCPUs (Intel Xeon).", "HSE06 force constants in VASP, 3 runs (72 atoms): 2,037 to 3,165 s each on 16 vCPUs (AMD EPYC).", "PBEsol relaxation in VASP (72 atoms): 179 s on 16 vCPUs (AMD EPYC).", "PBEsol force constants in VASP (72 atoms): 1,003 s on 16 vCPUs (Intel Xeon)."]}